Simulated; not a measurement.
{"formula": "Mg2CuSi", "space_group": "Amm2", "property": "orbital make-up of the electronic states", "method": {"name": "r²SCAN, with Löwdin's projections of the states", "program": "our DFT code", "known_error": "In our tests on 61 crystals, our DFT code and VASP agreed within 0.05 eV on a centre and 1 point on a share nine times in ten, but another choice of orbitals often changes a share by 10 to 60% of itself, and typically moves a centre by 0.1 eV, or by 0.3 for an early metal's d and 0.7 for a metal's p."}, "notes": ["Our DFT code projects the states on free atoms' orbitals, made orthogonal by Löwdin's method, and our own script averages over energy, so counts and shares are approximate.", "A shell's centre is the mean energy of the middle 80% of its filled states, over all its element's atoms, and its marks are the means around their 10% and 90% points. Its count includes its share of the bonds, so a formally empty shell has one too.", "Energies are from the Fermi level, and states are counted down to −12 eV, or −17 for Si 3p. A shell may have gaps between its marks, so its centre is a mean and needn't be a level. Weight in a distant band can pull a mark far out, and the centre too.", "Densities of states are of both spins, and are converged to about 5%, except beside narrow peaks and in dips. Those at the Fermi level are averaged over about 0.1 eV, so beside a steep edge they take in its tail."], "caution": "Some of these results are doubtful; see the notes after them.", "values": {"filled_shells": {"Cu 3d": {"electrons_per_atom": 9.8, "centre_eV": -3.56, "lower_mark_eV": -4.4, "upper_mark_eV": -2.7}, "Si 3p": {"electrons_per_atom": 3.9, "centre_eV": -3.2, "lower_mark_eV": -5.8, "upper_mark_eV": -0.7}}, "states_at_the_fermi_level_per_eV_per_atom": 0.29, "mean_states_per_eV_per_atom_in_ranges_from_the_fermi_level": {"−1.5 to 0 eV": 0.35, "−0.3 to 0 eV": 0.28, "0 to 0.3 eV": 0.29, "0 to 1.5 eV": 0.25}, "shares_at_the_fermi_level_percent": {"Si 3p": 43, "Cu 3d": 6, "the rest": 52}, "states_at_the_fermi_level_per_eV_per_atom_of_its_element": {"Cu 3d": 0.065, "Si 3p": 0.51}}, "structure": {"cell": {"a": 4.06, "b": 3.341, "c": 9.934}, "sites": [["Mg", "2a", 0, 0, 0], ["Mg", "2b", 0.5, 0, 0.3167], ["Cu", "2a", 0, 0, 0.7209], ["Si", "2b", 0.5, 0, 0.5957]], "relaxed_in": "r²SCAN", "starting_structure": "a calculated one from the Alexandria database"}, "ground_state": {"method": "r²SCAN", "program": "our DFT code", "energy_above_hull_meV_per_atom": 143, "magnetic_order": "none"}, "notes_on_the_results": {"notes": ["Within 1.5 eV of the Fermi level the density of states, per eV and atom and averaged over about 0.1 eV, is highest (0.38) at −0.55 eV. Within 1.5 eV of the Fermi level it is lowest (0.22) at +0.65 eV.", "The rest of the states lies in shells that aren't named, such as most elements' outer s, or in no orbital, as between the atoms. At the Fermi level it is so large that the named shells are a poor description. Most metals' empty p shells aren't projected on, so their neighbours' counts and shares take in part of that weight."]}, "run_times": {"this_property": ["Our DFT code, r²SCAN single point with density of states (4 atoms, 1,089 k-points, 7,056-point k-mesh for the density of states): 12 s on 16 vCPUs (AMD EPYC)."]}}